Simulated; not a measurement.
{"formula": "Rh3Se4", "space_group": "C2/m", "property": "Bader charges", "method": {"name": "r²SCAN, with Bader's analysis of the density", "program": "our DFT code", "known_error": "In our tests on over 100 crystals, our DFT code's and VASP's mean charges of an element differed by 0.01 e in the median, and by about 0.3 e at most, in perchlorates, where our DFT code's match a calculation with all the electrons."}, "notes": ["Sites are numbered by element in the order of the structure's list, and are given only where an element's atoms differ by 0.05 e or more.", "A Bader charge is not an oxidation state: in a salt it's usually smaller, and in an alloy it also counts how the atoms share the space.", "Our own script averages the atoms' charges, and gives any maximum of the density on a bond between two like atoms of a non-metal or metalloid to those atoms.", "Electrons between the atoms, as in an electride, count as an atom's unless the density has a maximum there."], "caution": "The crystal's structure or ground state is in some doubt; see the notes after the results.", "values": {"mean_charges_e": {"Rh": 0.3, "Se": -0.23}, "charges_of_unlike_sites_e": {"Se1": -0.15, "Se2": -0.3}, "mean_basin_volumes_Å3": {"Rh": 15.5, "Se": 20.9}}, "structure": {"cell": {"a": 12.643, "b": 3.653, "c": 6.372, "beta": 117.75}, "sites": [["Rh", "2a", 0, 0, 0], ["Rh", "4i", 0.2671, 0, 0.2873], ["Se", "4i", 0.1226, 0, 0.449], ["Se", "4i", 0.3666, 0, 0.0217]], "relaxed_in": "r²SCAN", "starting_structure": "a calculated one from the Open Quantum Materials Database"}, "ground_state": {"method": "r²SCAN", "program": "our DFT code", "energy_above_hull_meV_per_atom": 38, "magnetic_order": "none"}, "notes_on_the_results": {"notes": ["The remaining notes are on the crystal's structure and ground state.", "The crystal lies 38 meV per atom above another structure of this formula, one built by analogy with a form of Rh₃S₄, in space group C2/m too but with its atoms arranged differently."]}, "run_times": {"this_property": ["Our DFT code, r²SCAN single point with Bader charges (7 atoms, 768 k-points): 22 s on 16 vCPUs (Intel Xeon)."]}}